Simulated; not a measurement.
{"formula": "C13H14BrNO2S2", "space_group": "P-1", "property": "Bader charges", "method": {"name": "r²SCAN+rVV10, with Bader's analysis of the density", "program": "our DFT code", "known_error": "In our tests on over 100 crystals, our DFT code's and VASP's mean charges of an element differed by 0.01 e in the median, and by about 0.3 e at most, in perchlorates, where our DFT code's match a calculation with all the electrons."}, "notes": ["Sites are numbered by element in the order of the structure's list, and are given only where an element's atoms differ by 0.05 e or more.", "A Bader charge is not an oxidation state: in a salt it's usually smaller, and in an alloy it also counts how the atoms share the space.", "Our own script averages the atoms' charges, and gives any maximum of the density on a bond between two like atoms of a non-metal or metalloid to those atoms.", "The remaining notes are on the crystal's structure and ground state.", "In a crystal of molecules, the gap in r²SCAN+rVV10 was typically 35 to 45% narrower than by G₀W₀ in our tests."], "structure": {"cell": {"a": 8.547, "b": 9.042, "c": 10.802, "alpha": 72.55, "beta": 79.94, "gamma": 61.67}, "sites": [["C", "2i", 0.0138, 0.2255, 0.2546], ["C", "2i", 0.0391, 0.7734, 0.5143], ["C", "2i", 0.067, 0.0878, 0.197], ["C", "2i", 0.0806, 0.345, 0.1992], ["C", "2i", 0.1067, 0.7656, 0.6281], ["C", "2i", 0.1784, 0.0725, 0.0874], ["C", "2i", 0.1757, 0.8123, 0.0898], ["C", "2i", 0.1905, 0.3342, 0.0872], ["C", "2i", 0.2402, 0.1988, 0.0301], ["C", "2i", 0.2685, 0.7664, 0.6207], ["C", "2i", 0.4033, 0.3069, 0.8621], ["C", "2i", 0.395, 0.3348, 0.5032], ["C", "2i", 0.4272, 0.9084, 0.7239], ["H", "2i", 0.0189, 0.9921, 0.2421], ["H", "2i", 0.0309, 0.8678, 0.098], ["H", "2i", 0.2267, 0.7225, 0.0279], ["H", "2i", 0.2346, 0.4332, 0.0451], ["H", "2i", 0.229, 0.7451, 0.1867], ["H", "2i", 0.2901, 0.4308, 0.824], ["H", "2i", 0.318, 0.0259, 0.6736], ["H", "2i", 0.3294, 0.3334, 0.5994], ["H", "2i", 0.3388, 0.2884, 0.4493], ["H", "2i", 0.3738, 0.4667, 0.4536], ["H", "2i", 0.496, 0.2621, 0.7832], ["H", "2i", 0.4722, 0.322, 0.93], ["H", "2i", 0.4393, 0.9231, 0.8178], ["H", "2i", 0.4479, 0.1186, 0.3325], ["O", "2i", 0.2324, 0.9431, 0.0275], ["O", "2i", 0.3464, 0.1766, 0.9224], ["N", "2i", 0.025, 0.2143, 0.5769], ["S", "2i", 0.3691, 0.7307, 0.7616], ["S", "2i", 0.3715, 0.8065, 0.4684], ["Br", "2i", 0.0243, 0.5302, 0.2742]], "relaxed_in": "r²SCAN+rVV10", "starting_structure": "a measured one from the Crystallography Open Database"}, "values": {"mean_charges_e": {"C": 0.19, "H": 0.07, "O": -1.15, "N": -1.3, "S": 0.13, "Br": -0.05}, "charges_of_unlike_sites_e": {"C1": 0.05, "C2": 0.92, "C3": -0.01, "C4": -0.11, "C5": 0.14, "C6": 0.55, "C7": 0.44, "C8": 0.02, "C9": 0.58, "C10": -0.29, "C11": 0.47, "C12": -0.14, "C13": -0.15, "H1": 0.11, "H2": 0.06, "H3": 0.05, "H4": 0.07, "H5": 0.04, "H6": 0.04, "H7": 0.1, "H8": 0.08, "H9": 0.07, "H10": 0.07, "H11": 0.05, "H12": 0.04, "H13": 0.1, "H14": 0.05}, "mean_basin_volumes_Å3": {"C": 9.7, "H": 6.3, "O": 13.4, "N": 21.2, "S": 26.3, "Br": 33.0}}, "ground_state": {"method": "r²SCAN+rVV10", "program": "our DFT code", "energy_above_hull_meV_per_atom": 286, "magnetic_order": "none"}, "notes_on_the_results": {"notes": ["The remaining notes are on the crystal's structure and ground state.", "Its volume ends 8% smaller than in the measured structure from which it began. The calculation leaves out thermal and zero-point expansion."]}, "run_times": {"this_property": ["Our DFT code, r²SCAN+rVV10 single point with Bader charges (66 atoms, 60 k-points): 58 s on 16 vCPUs (Intel Xeon)."]}}